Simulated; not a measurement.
{"formula": "K3FeAs2O6", "space_group": "P-3m1", "property": "electric field gradients and quadrupole couplings", "method": {"name": "r²SCAN+U (U = 2.5 eV on Fe)", "program": "dft", "known_error": "In our tests on 74 crystals, none a known magnet or with a U, 83 quadrupole couplings lay typically 10% from the measured ones, but small ones can be far off, and in four salts with nearly degenerate d orbitals Fe's Mössbauer splittings were mostly 1.6 to 3 times too large."}, "notes": ["The gradients are for atoms at rest. Vzz is the tensor's principal value of largest size. A coupling is the size of eQVzz/h, for the isotope's tabulated quadrupole moment Q (Stone, IAEA, INDC(NDS)-0833, 2021). A site's number counts its element's sites in the structure's order.", "The gradients are those of the magnetic state, whose order, uneven filling of the orbitals or slight distortion can give a site a gradient or an asymmetry that the structure's symmetry forbids. Where it makes a site's atoms differ, the largest is given. An NQR line leaves out the hyperfine field of that order, which would split it.", "The remaining notes are on the crystal's structure and ground state.", "In our tests on oxides, the gap in r²SCAN with a U missed measured ones by 0.5 eV on average, and was about as often too wide as too narrow.", "r²SCAN+U can choose the wrong magnetic order, or give one to a crystal that really has none."], "structure": {"cell": {"a": 5.609, "c": 6.875}, "sites": [["K", "1a", 0, 0, 0], ["K", "2d", "1/3", "2/3", 0.3324], ["Fe", "1b", 0, 0, 0.5], ["As", "2d", "1/3", "2/3", 0.7884], ["O", "6i", 0.1702, 0.8298, 0.6772]], "relaxed_in": "r²SCAN+U (U = 2.5 eV on Fe)", "starting_structure": "a calculated one from the Alexandria database"}, "values": {"sites": {"K1": {"Vzz_1e21_V_per_m2": -5.03, "asymmetry": 0.0, "isotope": "39K", "quadrupole_coupling_size_MHz": 7.33, "highest_NQR_line_MHz": 3.67}, "K2": {"Vzz_1e21_V_per_m2": 2.99, "asymmetry": 0.0, "isotope": "39K", "quadrupole_coupling_size_MHz": 4.36, "highest_NQR_line_MHz": 2.18}, "Fe": {"Vzz_1e21_V_per_m2": 0.67, "asymmetry": 0.06}, "As": {"Vzz_1e21_V_per_m2": -22.5, "asymmetry": 0.01, "Vzz_axis": "along c", "isotope": "75As", "quadrupole_coupling_size_MHz": 169, "highest_NQR_line_MHz": 84.6}, "O": {"Vzz_1e21_V_per_m2": 11.7, "asymmetry": 0.03, "isotope": "17O", "quadrupole_coupling_size_MHz": 7.26, "highest_NQR_line_MHz": 2.18}}}, "ground_state": {"method": "r²SCAN+U", "program": "dft", "energy_above_hull_meV_per_atom": 32, "magnetic_order": "antiferromagnetic"}, "notes_on_the_results": {"notes": ["By Löwdin's projections, As's p orbital along the axis of Vzz holds 1.09 electrons, and the two across it 0.64 each on average. These counts move charge from anions to cations, so they compare only between sites with like neighbours, and to about 0.03 electron. In our tests such counts followed large changes of a gradient, but not always those of about 10%."]}, "run_times": {"this_property": ["r²SCAN+U single point with electric field gradients (24 atoms, 144 k-points, spin-polarised): 29 s on 16 vCPUs (AMD EPYC).", "r²SCAN+U single point (24 atoms, 144 k-points, spin-polarised): 41 s on 16 vCPUs (AMD EPYC).", "Together these used 19 vCPU-minutes."]}}